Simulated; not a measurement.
{"formula": "Ba9In3O2", "space_group": "P-3m1", "property": "relaxed structure and formation energy", "method": {"name": "r²SCAN", "program": "dft", "known_error": "On alloys and other crystals with few anions or none in our tests, it missed measured formation enthalpies by 0.05 eV per atom and volumes by 1.5% on average. Its competing phases and elements may have used one too. Put on one zero, their energies agreed within 0.13 meV per atom in nine of ten, but about one magnetic run in fifty ended in another state."}, "notes": ["A learned potential took the relaxation's first steps, and DFT finished it. No distortion of lower symmetry was looked for, except any that an order of spins or orbitals brings, so the crystal may be unstable against one.", "The hull is built from a list of measured and predicted phases of these elements, in the same method. Most of those were relaxed by a learned potential and then loosely by DFT, which in a few left the potential's cell as it was.", "The states at the Fermi level are averaged over about 0.1 eV.", "A label such as Ba1 counts that element's sites, in the structure's order.", "The formation energy is relative to bcc Ba, tetragonal In and O₂ molecules.", "Our list of phases has no other structure of this formula, so none was compared.", "r²SCAN can give a metal moments that are too large, or that the real one lacks, and can choose the wrong order."], "caution": "Some of these results are doubtful; see the notes after them.", "values": {"formation_energy_eV_per_atom": -1.068, "energy_above_hull_meV_per_atom": 33, "cohesive_energy_eV_per_atom": 3.3, "band_gap_eV": 0.0, "states_at_fermi_level_per_eV_per_atom": 0.95, "unenhanced_sommerfeld_coefficient_mJ_per_K2_per_mol_of_atoms": 2.23, "density_g_per_cm3": 5.13, "volume_Å3_per_atom": 37.26, "magnetic_order": "ferromagnetic", "kind_of_order_is_decided_in_this_method": false, "net_moment_μB_per_formula_unit": 2.25, "dimensions_of_bonding": 3, "is_polar": false, "nearest_neighbours_Å": {"Ba–O": 2.65, "Ba–In": 3.92}, "neighbours": {"Ba1": "2 O at 2.79 Å (180° apart), 8 Ba (4 at 3.84 and 4 at 3.94 Å) and 4 In (2 at 3.94 and 2 at 3.97 Å)", "Ba2": "1 O at 2.65 Å, 4 Ba (2 at 3.78 and 2 at 3.84 Å) and 4 In (1 at 3.92, 2 at 3.95 and 1 at 3.96 Å)", "In1": "12 Ba (6 at 3.92 and 6 at 3.94 Å) [cuboctahedron]", "In2": "12 Ba (6 at 3.95, 3 at 3.96 and 3 at 3.97 Å) [cuboctahedron]", "O": "6 Ba (3 at 2.65 and 3 at 2.79 Å) [OBa₆ octahedron]"}, "lowest_mixture_of_other_formulas": [{"formula": "Ba3InO", "space_group": "Pm-3m", "share_of_atoms": 0.714, "formation_energy_eV_per_atom": -1.4, "structure_is_from": "OQMD"}, {"formula": "Ba28In11", "space_group": "Imm2", "share_of_atoms": 0.253, "formation_energy_eV_per_atom": -0.395, "structure_is_by_analogy": true}, {"formula": "Ba", "share_of_atoms": 0.033}], "energy_above_that_mixture_meV_per_atom": 33}, "structure": {"cell": {"a": 7.89, "c": 9.676}, "sites": [["Ba", "3e", 0.5, 0, 0], ["Ba", "6i", 0.1735, 0.8265, 0.3231], ["In", "1a", 0, 0, 0], ["In", "2d", "1/3", "2/3", 0.6642], ["O", "2d", "1/3", "2/3", 0.1674]], "relaxed_in": "r²SCAN", "before_relaxation": {"source": "a calculated one from the Alexandria database", "space_group": "P-3m1", "cell": {"a": 7.959, "c": 9.792}, "sites": [["Ba", "3e", 0.5, 0, 0], ["Ba", "6i", 0.173, 0.827, 0.324], ["In", "1a", 0, 0, 0], ["In", "2d", "1/3", "2/3", 0.6642], ["O", "2d", "1/3", "2/3", 0.1676]]}}, "notes_on_the_results": {"notes": ["The relaxed crystal is itself among the listed phases, one from Alexandria.", "The magnetic order is undecided, since a rougher run with opposed spins, which are slight within the atomic spheres, ended near or below parallel spins and wasn't followed up."]}, "run_times": {"relaxation_and_ground_state": ["The learned potential PET-MAD, first guess at the structure, which DFT may not use (14 atoms): 11 s on 4 vCPUs (AMD EPYC).", "r²SCAN single point, 3 runs (14 atoms): from 12 s (100 k-points, light settings) to 20 s (18 k-points, spin-polarised) on 4 vCPUs (AMD EPYC), summing to 46 s.", "r²SCAN single point, 10 runs (spin-polarised, light settings): from 15 s (14 atoms, 100 k-points) to 74 s (28 atoms, 72 k-points) on 16 vCPUs (AMD EPYC), summing to 6.5 min.", "r²SCAN relaxation, 7 runs (14 atoms): from 12 s (240 k-points, 3 steps) to 51 s (240 k-points, spin-polarised, 3 steps) on 16 vCPUs (AMD EPYC), summing to 3.2 min.", "r²SCAN single point with band energies (14 atoms, 240 k-points, bands at 84 k-points, spin-polarised): 49 s on 16 vCPUs (AMD EPYC).", "Together these used 2.9 vCPU-hours."]}}